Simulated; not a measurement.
{"formula": "GeO", "space_group": "Pmn2_1", "property": "Pockels effect", "method": {"name": "r²SCAN perturbation theory for χ⁽²⁾, the Raman tensors and the Born charges, and r²SCAN+rVV10 finite displacements for the vibrations at Γ, in a clamped cell at 0 K and at low optical frequency", "program": "The DFT code, with our own scripts for combining those by Veithen, Gonze and Ghosez's formula", "known_error": "In our tests on three crystals whose gaps in r²SCAN are under 1.5 eV, CdSe's r was 0.9 times the measured one, GaAs's 1.4 times, and CuCl's had the wrong sign."}, "notes": ["r is in Voigt's notation, with x, y and z along a, b and c. Symmetry gives the entries that aren't listed, and all change sign in the inverted crystal.", "Each largest value is over all polarisations of the light and directions of the field. The field's sense, which isn't given, is the one that makes r positive, and its parts' signs follow that.", "A field E changes the refractive index n by −n³rE/2.", "The remaining notes are on the crystal's structure and ground state.", "The gap in r²SCAN+rVV10 is typically 20 to 30% too narrow, by our tests."], "caution": "The crystal's structure or ground state is in some doubt; see the notes after the results.", "values": {"largest_r_pm_per_V": 4.56, "largest_n3r_pm_per_V": 72.5, "largest_n3r_over_the_permittivity_along_the_field_pm_per_V": 6.33, "of_the_largest_r": {"light_polarised": "at θ = 33° from z and φ = 90° from x", "field": "at θ = 30° from z and φ = 90° from x", "electrons_part_pm_per_V": 3.23, "ions_part_pm_per_V": 1.33, "clamped_permittivity_along_the_field": 11.8, "vibrations_that_give_most": [{"frequency_cm-1": 109, "part_pm_per_V": 1.31, "kinetic_energy": "76% on O and 24% on Ge"}, {"frequency_cm-1": 296, "part_pm_per_V": -1.18, "kinetic_energy": "78% on Ge and 22% on O"}, {"frequency_cm-1": 488, "part_pm_per_V": 1.13, "kinetic_energy": "84% on O and 16% on Ge"}]}, "of_the_largest_n3r": {"light_polarised": "along c", "field": "along c", "refractive_index": 2.56, "r_pm_per_V": 4.32, "electrons_part_pm_per_V": 2.34, "ions_part_pm_per_V": 1.98, "vibrations_that_give_most": [{"frequency_cm-1": 109, "part_pm_per_V": 1.81, "kinetic_energy": "76% on O and 24% on Ge"}, {"frequency_cm-1": 488, "part_pm_per_V": 1.31, "kinetic_energy": "84% on O and 16% on Ge"}]}, "of_the_largest_n3r_over_the_permittivity": {"light_polarised": "at θ = 31° from z and φ = 90° from x", "field": "at θ = 51° from z and φ = 90° from x", "refractive_index": 2.49, "r_pm_per_V": 4.23, "electrons_part_pm_per_V": 3.16, "ions_part_pm_per_V": 1.07, "clamped_permittivity_along_the_field": 10.3, "vibrations_that_give_most": [{"frequency_cm-1": 109, "part_pm_per_V": 0.98, "kinetic_energy": "76% on O and 24% on Ge"}, {"frequency_cm-1": 296, "part_pm_per_V": -0.85, "kinetic_energy": "78% on Ge and 22% on O"}]}, "r_pm_per_V": {"r33": -4.32, "r23": -3.06, "r42": -2.49, "r13": -0.92, "r51": 0.68}, "electrons_parts_pm_per_V": {"r33": -2.34, "r23": -2.84, "r42": -2.34, "r13": 0.53, "r51": 0.53}, "ions_parts_pm_per_V": {"r33": -1.98, "r23": -0.22, "r42": -0.16, "r13": -1.44, "r51": 0.14}, "refractive_indices_for_light_polarised": {"along a": 2.581, "along b": 2.32, "along c": 2.56}}, "measured": ["Measured on GeO (amorphous): refractive index 1.78."], "structure": {"cell": {"a": 2.962, "b": 4.49, "c": 4.608}, "sites": [["Ge", "2a", 0, 0.2353, 0], ["O", "2a", 0, 0.988, 0.3402]], "relaxed_in": "r²SCAN+rVV10", "starting_structure": "a calculated one from the Alexandria database"}, "ground_state": {"method": "r²SCAN+rVV10", "program": "dft", "energy_above_hull_meV_per_atom": 212, "magnetic_order": "none"}, "notes_on_the_results": {"notes": ["The electrons' response keeps r²SCAN's own gap, which is about 1.4 eV on its k-mesh, though a mesh can miss the band edges. The cell is clamped, as above its acoustic resonances, so the part that a piezoelectric strain adds is left out.", "The remaining notes are on the crystal's structure and ground state.", "Another structure of this formula, one built by analogy with a form of PbO, in space group Pca2_1, lies 42 meV per atom below the crystal."]}, "run_times": {"this_property": ["r²SCAN DFPT Raman tensors and χ⁽²⁾ with their ground state (4 atoms, 200 k-points, 1,134-point k-mesh for the density and further k-points of its own for the field's response): 86 s on 16 vCPUs (Intel Xeon).", "r²SCAN+rVV10 finite-difference Γ-point phonons with their ground state (4 atoms, 240 k-points): 15 s on 16 vCPUs (Intel Xeon).", "r²SCAN DFPT permittivity and Born charges with their ground state (4 atoms, 240 k-points, further k-points of its own for the field's response): 29 s on 4 vCPUs (AMD EPYC).", "Together these used 29 vCPU-minutes."]}}